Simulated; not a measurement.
{"formula": "CdF2", "space_group": "Fm-3m", "property": "relaxed structure and ground state", "method": {"name": "revPBE+D3", "program": "dft", "in_general": "The crystal is relaxed with density functional theory in a plane-wave PAW code, using revPBE+D3, with spin. That is revPBE, a GGA functional, with the D3(BJ) correction for dispersion forces. DFT starts from a learned potential's guess (PET-MAD or PET-OMat) where that lies near the starting structure, and from the starting structure too where the guess goes far. A few collinear magnetic orders are tried wherever a moment survives, and the relaxation keeps the starting symmetry unless such an order lowers it. All this is at 0 K, for perfectly ordered crystals, without zero-point energy, spin–orbit coupling or a Hubbard U."}, "values": {"volume_Å3_per_atom": 13.69, "density_g_per_cm3": 6.08, "formation_energy_eV_per_atom": -2.103, "band_gap_eV": 3.08, "least_direct_gap_eV": 3.65, "magnetic_order": "none"}, "structure": {"cell": {"a": 5.476}, "sites": [["Cd", "4a", 0, 0, 0], ["F", "8c", 0.25, 0.25, 0.25]], "relaxed_in": "revPBE+D3", "starting_structure": "a measured one from the Crystallography Open Database", "before_relaxation": {"space_group": "Fm-3m", "cell": {"a": 5.388}, "sites": [["Cd", "4a", 0, 0, 0], ["F", "8c", 0.25, 0.25, 0.25]]}}, "measured": ["Measured at an unlisted temperature: a = 5.388 Å (Wyckoff, Crystal Structures, volume 1, 1963; COD 9009006). The relaxed volume is 5.0% larger."], "notes_on_the_results": {"notes": ["Relaxed CdF₂: space group Fm-3m, 3 atoms in the primitive cell, 13.69 Å³ per atom, 6.08 g/cm³", "Neighbours: Cd has 8 F at 2.37 Å [CdF₈ cube]. F has 4 Cd at 2.37 Å. The shortest Cd–Cd distance is 3.87 Å.", "Formation energy: −2.103 eV per atom, from hcp Cd (space group P6_3/mmc) and F₂ molecules.", "Magnetism: no moments survive from a start with parallel spins.", "Band gap (revPBE+D3): 3.08 eV, indirect, from W to Γ. The least direct gap is 3.65 eV, at Γ."]}, "run_times": {"this_calculation": ["revPBE+D3 single point, 2 runs (3 atoms): 1 s (6×6×6 k-mesh, spin-polarised) and 1 s (1,024 k-points) on 4 vCPUs (Intel Xeon).", "revPBE+D3 relaxation (3 atoms, 6×6×6 k-mesh, 5 steps): 2 s on 4 vCPUs (Intel Xeon).", "revPBE+D3 single point with band energies, 2 runs (3 atoms, 6×6×6 k-mesh): 1 s (bands at 68 k-points) and 3 s (bands at 15 k-points) on 4 vCPUs (Intel Xeon).", "s-dftd3, D3 dispersion energies at several volumes (3 atoms): 2 s on 4 vCPUs (AMD EPYC).", "Together these used 40 vCPU-seconds."]}}